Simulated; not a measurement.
{"formula": "Sc6InSi2", "space_group": "Immm", "property": "electric field gradients and quadrupole couplings", "method": {"name": "r²SCAN", "program": "dft", "known_error": "In our tests on 74 crystals, none a known magnet or with a U, 83 quadrupole couplings lay typically 10% from the measured ones, but small ones can be far off, and in four salts with nearly degenerate d orbitals Fe's Mössbauer splittings were mostly 1.6 to 3 times too large."}, "notes": ["The gradients are for atoms at rest. Vzz is the tensor's principal value of largest size. A coupling is the size of eQVzz/h, for the isotope's tabulated quadrupole moment Q (Stone, IAEA, INDC(NDS)-0833, 2021). A site's number counts its element's sites in the structure's order.", "Spin–orbit coupling is left out, which can move the gradients at and beside In. In our tests it moved some heavy elements' by next to nothing, and Bi's in Bi₂Se₃ by over half.", "The gradients are those of the magnetic state, whose order, uneven filling of the orbitals or slight distortion can give a site a gradient or an asymmetry that the structure's symmetry forbids. Where it makes a site's atoms differ, the largest is given. An NQR line leaves out the hyperfine field of that order, which would split it."], "caution": "Some of these results are doubtful; see the notes after them.", "structure": {"cell": {"a": 8.834, "b": 8.815, "c": 9.864}, "sites": [["Sc", "8l", 0, 0.2976, 0.3213], ["Sc", "8m", 0.2058, 0, 0.2447], ["Sc", "8n", 0.1899, 0.2822, 0], ["In", "2a", 0, 0, 0], ["In", "2c", 0.5, 0.5, 0], ["Si", "4e", 0.3538, 0, 0], ["Si", "4j", 0.5, 0, 0.3791]], "relaxed_in": "r²SCAN", "starting_structure": "a calculated one from the Alexandria database"}, "values": {"sites": {"Sc1": {"Vzz_1e21_V_per_m2": -1.44, "asymmetry": 0.19, "isotope": "45Sc", "quadrupole_coupling_size_MHz": 7.66, "highest_NQR_line_MHz": 1.64}, "Sc2": {"Vzz_1e21_V_per_m2": -2.08, "asymmetry": 0.56, "isotope": "45Sc", "quadrupole_coupling_size_MHz": 11.1, "highest_NQR_line_MHz": 2.29}, "Sc3": {"Vzz_1e21_V_per_m2": -2.16, "asymmetry": 0.77, "isotope": "45Sc", "quadrupole_coupling_size_MHz": 11.5, "highest_NQR_line_MHz": 2.31}, "In1": {"Vzz_1e21_V_per_m2": 7.01, "asymmetry": 0.51, "Vzz_axis": "along a (towards a neighbouring Si)", "isotope": "115In", "quadrupole_coupling_size_MHz": 131, "highest_NQR_line_MHz": 21.4}, "In2": {"Vzz_1e21_V_per_m2": -4.86, "asymmetry": 0.28, "Vzz_axis": "along c", "isotope": "115In", "quadrupole_coupling_size_MHz": 90.7, "highest_NQR_line_MHz": 15.0}, "Si1": {"Vzz_1e21_V_per_m2": 4.19, "asymmetry": 0.27}, "Si2": {"Vzz_1e21_V_per_m2": -1.84, "asymmetry": 0.98}}}, "ground_state": {"method": "r²SCAN", "program": "dft", "energy_above_hull_meV_per_atom": 40, "magnetic_order": "ferromagnetic", "kind_of_order_is_decided_in_this_method": false}, "notes_on_the_results": {"notes": ["By Löwdin's projections, In1's p orbital along the axis of Vzz holds 0.76 electrons, and the two across it 1.04 each on average; In2's p orbital along the axis of Vzz holds 1.10 electrons, and the two across it 1.05 each on average. These counts move charge from anions to cations, so they compare only between sites with like neighbours, and to about 0.03 electron. In our tests such counts followed large changes of a gradient, but not always those of about 10%.", "At Sc1, Sc2, Sc3, Si1 and Si2, a coarser mesh of k-points may change the gradient by up to a quarter, or by 0.04 × 10²¹ V/m² where it is small.", "Where the asymmetry is near 1, Vzz's sign and axis say little.", "The remaining notes are on the crystal's structure and ground state.", "The magnetic order is undecided, since the lowest states are too close to rank with confidence. DFT often gives a metal weak moments that the real one lacks, so this one's may not be real."]}, "run_times": {"this_property": ["r²SCAN single point with electric field gradients, 2 runs (18 atoms, spin-polarised): 53 s (256 k-points) and 84 s (500 k-points) on 16 vCPUs (AMD EPYC).", "r²SCAN single point (18 atoms, 256 k-points, spin-polarised): 52 s on 16 vCPUs (AMD EPYC).", "Together these used 50 vCPU-minutes."]}}